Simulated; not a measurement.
{"property": "migration barrier of a dopant or an impurity", "host": "TaC", "host_structure": "rock-salt", "guest": "Pd", "defect": "Pd on a site of Ta, paired with a vacancy of Ta", "definition": "The highest point of the lowest path that was found on which the guest can travel without end in at least one direction, counted from the defect's lowest form (a form is a relaxed local minimum). As for diffusion in equilibrium, the path needn't pass through that form, though a guest that starts there has to get out of it first. Only paths on which the vacancy stays within 4.5 Å of the guest's site count, so the path has any way that the vacancy needs round the guest as well as their exchange. At most one host atom may be on a site of another element, and it has to stay near the guest. It leaves out the energy to form the vacancy.", "method": "Plane-wave PAW DFT in our DFT code, on the host's r²SCAN lattice, with the supercell fixed and all atoms free. Forms were relaxed from many starts and joined by climbing-image elastic bands, in r²SCAN at 420 eV, in 128 sites with 2×2×2 k-points. In all it took 46 relaxations and 58 bands in r²SCAN. r²SCAN's barrier is from single points on the deciding structures, at 520 eV with 4×4×4 k-points. It has no spin polarisation. There is no zero-point, thermal, spin–orbit or added dispersion term.", "known_errors": "r²SCAN missed 10 measured activation energies of solutes in Cu and Al by 0.23 eV on average (at worst 0.56 too low). No other host was checked. The search can miss a lower form or path. A second one, with other random starts and twice the effort, moved 3 of 97 barriers by over 0.1 eV. VASP, on the same structures, came within 0.02 eV of 18 r²SCAN barriers of closed-shell defects in hosts with a gap, on average, and 0.11 at worst.", "doubts": ["Some of these results are doubtful; see the notes after them."], "migration_barrier_eV": {"r2SCAN": 4.23}, "r2SCAN_barrier_is_for_travel": "in all three dimensions", "highest_hop_in_which_the_guest_moves": {"top_over_the_lowest_form_eV": {"r2SCAN": 0.8}, "top_over_its_own_lower_end_in_r2SCAN_as_relaxed_eV": 0.58}, "directions": {"about": "These are r²SCAN's as relaxed, and those by extent count from form A. Directions and planes are in the conventional cell, and stand for their equivalents, which together may span more dimensions than one path does. All but the lowest had a lighter search, and so are upper bounds.", "r2SCAN_barriers_by_extent_of_travel_eV": {"in all three dimensions": 4.12}}, "path": {"about": "Structures and energies here are r²SCAN's as relaxed, before the final single points, and energies count from form A. A letter stands for all of a form's copies by symmetry, and a hop may be taken either way. Up to five of the lowest forms are listed, with those on the path. Other atoms than those named may lie well off their sites.", "forms": {"A": {"r2SCAN_energy_eV": 0.0, "is": "Pd on a site of Ta, with a site of Ta empty 4.5 Å from its own. Nearest to the guest are 6 C at 2.16 to 2.30 Å."}, "B": {"r2SCAN_energy_eV": 0.23, "is": "Pd 0.6 Å from a site of Ta, with a site of Ta empty 3.2 Å from its own. Nearest to the guest are 2 C at 2.02 to 2.03 Å and 2 C at 2.37 to 2.38 Å."}, "C": {"r2SCAN_energy_eV": 1.02, "is": "Pd 0.8 Å from a site of Ta, with a site of Ta empty 4.5 Å from its own. Nearest to the guest are 4 C at 2.38 to 2.51 Å and 4 Ta at 2.71 to 2.72 Å."}, "D": {"r2SCAN_energy_eV": 1.19, "is": "Pd 1.0 Å from a site of Ta, with a site of C empty 2.2 Å from its own, and a host atom on another element's site. Nearest to the guest are 1 C at 2.04 Å and 3 C at 2.41 to 2.50 Å."}, "E": {"r2SCAN_energy_eV": 1.49, "is": "Pd between the sites, which leaves two sites empty, 3.2 Å apart. Nearest to the guest are 2 C at 2.03 to 2.20 Å and 1 C at 2.52 Å."}}, "hops": [{"hop": 1, "between": ["B", "B"], "largest_moves": "Ta by 3.0 Å and Pd by 0.6 Å", "r2SCAN_energies_along_it_eV": [0.23, 0.53, 1.16, 2.91, 3.95, 4.12, 3.95, 2.91, 1.16, 0.53, 0.23], "is_the_highest": true}, {"hop": 2, "between": ["B", "B"], "largest_moves": "Pd by 1.9 Å", "r2SCAN_energies_along_it_eV": [0.23, 0.48, 0.81, 0.59, 0.32, 0.27]}], "a_sequence_of_hops_that_repeats": [1, 2], "at_the_highest_saddle": "Nearest to the guest are 3 C at 2.02 to 2.17 Å.", "r2SCAN_top_of_the_lowest_path_found_that_passes_through_A_as_relaxed_eV": 4.2}, "r2SCAN_as_relaxed_by_sites_in_the_supercell_eV": {"128": 4.12}, "structures": {"about": "The cells are the host's r²SCAN ones. The atoms are those within 4.5 Å of the guest, in Å from it, as r²SCAN relaxed them. The saddle needn't lie beside the lowest form.", "space_group": "Fm-3m (225)", "conventional_cell_ang": [[4.462, 0.0, 0.0], [0.0, 4.462, 0.0], [0.0, 0.0, 4.462]], "supercell_ang": [[0.0, 8.924, 8.924], [8.924, 0.0, 8.924], [8.924, 8.924, 0.0]], "lowest_form": ["Pd 0.00 0.00 0.00", "C 0.00 0.00 2.16", "C 2.29 0.00 -0.06", "C 0.00 2.29 -0.06", "C -0.01 -2.29 -0.06", "C -2.29 0.00 -0.06", "C -0.01 0.00 -2.30", "Ta 2.19 -0.01 2.23", "Ta -0.01 2.19 2.23", "Ta 0.00 -2.20 2.23", "Ta -2.20 0.00 2.22", "Ta 2.21 2.21 -0.06", "Ta -2.22 -2.22 -0.05", "Ta 2.21 -2.23 -0.06", "Ta -2.23 2.22 -0.06", "Ta 2.21 0.00 -2.27", "Ta 0.00 2.22 -2.27", "Ta -0.01 -2.23 -2.27", "Ta -2.23 0.00 -2.27", "C 2.22 2.23 2.17", "C 2.22 -2.23 2.17", "C -2.23 2.23 2.17", "C -2.23 -2.23 2.17", "C 2.23 2.23 -2.28", "C 2.23 -2.23 -2.28", "C -2.24 -2.23 -2.28", "C -2.24 2.23 -2.28"], "highest_saddle": ["Pd 0.00 0.00 0.00", "C 0.27 -1.98 0.26", "C -2.10 0.48 0.24", "C 0.24 0.48 -2.10", "C 0.36 0.52 2.49", "C 2.49 0.52 0.36", "Ta 1.23 2.02 1.22", "Ta -2.03 -1.83 0.25", "Ta 0.25 -1.83 -2.03", "Ta -1.96 0.44 -1.96", "C 0.01 2.94 0.00", "Ta 0.25 -1.78 2.46", "Ta 2.47 -1.78 0.24", "Ta -1.94 0.54 2.42", "Ta 2.42 0.54 -1.95", "C -1.98 -1.79 -1.98", "Ta -2.03 2.69 0.27", "Ta 0.27 2.69 -2.03", "C -1.97 -1.76 2.46", "C 2.46 -1.76 -1.97", "Ta 2.65 0.29 2.64", "C -2.01 2.69 -2.01", "C 2.49 -1.82 2.49", "Ta 0.25 -4.07 0.25", "C -2.02 2.69 2.47", "C 2.47 2.69 -2.02", "Ta -4.28 0.46 0.24", "Ta 0.24 0.46 -4.29"]}, "notes_on_the_results": {"doubts": ["The lowest form has the vacancy as far from the guest as the definition allows, so they may repel, and be kept together only by the definition. r²SCAN's barrier counts from a separation of 4.5 Å, and leaves out any work to bring the vacancy there."]}, "warnings_in_any_run_including_those_set_aside": {"cutoff_below_recommended": "The cutoff of 420 eV is below the recommended 500 eV.", "neb_end_point": "The last end point has a residual force of 0.122 eV/Å, so the barrier from this end point is underestimated."}, "run_times": ["a stretch of the search, which is many r²SCAN relaxations and elastic bands, in our DFT code, 9 runs (127 atoms): 4,043 to 6,879 s each on 16 vCPUs (AMD EPYC).", "r²SCAN single point, at the higher cutoff and on the finer mesh, in our DFT code, 5 runs (127 atoms): 368 to 430 s each on 16 vCPUs (AMD EPYC)."]}